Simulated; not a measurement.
{"formula": "Sc3PdO", "space_group": "Cmcm", "property": "relaxed structure and formation energy", "method": {"name": "r²SCAN", "program": "dft", "known_error": "On compounds other than oxides and halides in our tests, it missed measured formation enthalpies by 0.06 eV per atom and volumes by 1.6% on average. Its competing phases and elements may have used any of our builds. Put on one zero, their energies agreed within 0.13 meV per atom in nine of ten, but about one magnetic run in fifty ended in another state."}, "notes": ["A learned potential took the relaxation's first steps, and DFT finished it. No distortion of lower symmetry was looked for, except any that an order of spins or orbitals brings, so the crystal may be unstable against one.", "The hull is built from a list of measured and predicted phases of these elements, in the same method. Most of those were relaxed by a learned potential and then loosely by DFT, which in a few left the potential's cell as it was.", "In our tests the cohesive energies of 22 transition metals missed by 0.4 eV per atom on average, and a compound carries its elements' errors in proportion.", "The states at the Fermi level are averaged over about 0.1 eV.", "A label such as Sc1 counts that element's sites, in the structure's order.", "The formation energy is relative to hcp Sc (ferromagnetic in r²SCAN, unlike the real metal; the moments lower that metal by about 40 meV per Sc atom), fcc Pd (ferromagnetic in r²SCAN, unlike the real metal; the moments lower that metal by about 10 meV per Pd atom) and O₂ molecules."], "structure": {"cell": {"a": 3.342, "b": 11.572, "c": 8.548}, "sites": [["Sc", "4c", 0, 0.0527, 0.25], ["Sc", "8f", 0, 0.3723, 0.0599], ["Pd", "4c", 0, 0.7479, 0.25], ["O", "4a", 0, 0, 0]], "relaxed_in": "r²SCAN", "before_relaxation": {"source": "a calculated one from the Alexandria database", "space_group": "Cmcm", "cell": {"a": 3.355, "b": 11.65, "c": 8.594}, "sites": [["Sc", "4c", 0, 0.0511, 0.25], ["Sc", "8f", 0, 0.3717, 0.0584], ["Pd", "4c", 0, 0.7481, 0.25], ["O", "4a", 0, 0, 0]]}}, "values": {"formation_energy_eV_per_atom": -1.667, "energy_above_hull_meV_per_atom": 44, "cohesive_energy_eV_per_atom": 5.47, "band_gap_eV": 0.0, "states_at_fermi_level_per_eV_per_atom": 0.77, "unenhanced_sommerfeld_coefficient_mJ_per_K2_per_mol_of_atoms": 1.81, "density_g_per_cm3": 5.17, "volume_Å3_per_atom": 16.53, "magnetic_order": "none", "dimensions_of_bonding": 3, "is_polar": false, "nearest_neighbours_Å": {"Sc–O": 2.22, "Sc–Pd": 2.74}, "neighbours": {"Sc1": "2 O at 2.22 Å (148° apart), 2 Pd at 2.81 Å and 10 Sc (4 at 3.13, 4 at 3.25 and 2 at 3.34 Å)", "Sc2": "2 O at 2.29 Å (94° apart), 3 Pd (2 at 2.74 and 1 at 2.99 Å) and 10 Sc at 3.13 to 3.44 Å", "Pd": "8 Sc (4 at 2.74, 2 at 2.81 and 2 at 2.99 Å)", "O": "6 Sc (2 at 2.22 and 4 at 2.29 Å) [OSc₆ octahedron, angles 86 to 94°]"}, "shortest_distances_of_other_pairs_Å": {"Pd–Pd": 3.34}, "lowest_mixture_of_other_formulas": [{"formula": "Sc2Pd", "space_group": "Fd-3m", "share_of_atoms": 0.6, "formation_energy_eV_per_atom": -0.662, "structure_is_from": "the Materials Project"}, {"formula": "Sc2O3", "space_group": "Ia-3", "share_of_atoms": 0.333, "formation_energy_eV_per_atom": -3.857, "structure_is_from": "the Materials Project"}, {"formula": "Sc", "share_of_atoms": 0.067}], "energy_above_that_mixture_meV_per_atom": 16}, "notes_on_the_results": {"notes": ["The crystal lies 44 meV per atom above another structure of this formula, one built by analogy with a form of Sc₃AgO, in space group I4/mcm. That structure has a formation energy of −1.711 eV per atom and 16.4 Å³ per atom, and is listed with 10 atoms in its primitive cell. On its own mesh of k-points, that structure's gap is zero in r²SCAN.", "The relaxed crystal is itself among the listed phases, one from OQMD.", "No lower state came from starting with parallel or opposed spins."]}, "run_times": {"relaxation_and_ground_state": ["The learned potential PET-MAD, first guess at the structure, which DFT may not use (10 atoms): 19 s on 4 vCPUs (AMD EPYC).", "r²SCAN single point, 10 runs (10 atoms): from 11 s (180 k-points, light settings) to 31 s (180 k-points, spin-polarised, light settings) on 4 vCPUs (AMD EPYC), summing to 3.6 min.", "r²SCAN single point, 3 runs (spin-polarised, light settings): from 15 s (10 atoms, 180 k-points) to 24 s (20 atoms, 96 k-points) on 16 vCPUs (AMD EPYC), summing to 57 s.", "r²SCAN relaxation (10 atoms, 288 k-points, 6 steps): 19 s on 16 vCPUs (AMD EPYC).", "r²SCAN single point with band energies (10 atoms, 288 k-points, bands at 238 k-points): 15 s on 16 vCPUs (AMD EPYC).", "Together these used 40 vCPU-minutes."]}}